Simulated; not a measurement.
{"material": "amorphous SiO₂/largely crystalline HfO₂ with an oxide layer of 75% Ge and 25% Mg", "family": "dipole layers between amorphous silica and largely crystalline hafnia", "design": {"dopant": "Mg", "codopant": "Ge", "share": 75}, "added_cations_1e14_per_cm2": {"Ge": 5.44, "Mg": 1.81}, "method": "Learned potentials made this structure. NEP89 quenched the two films, and PET-MAD relaxed them, and then, with every mass set to 25 u, melted the middle of the stack at 5000 K, held it at 3200 K for 4.5 ps, cooled it to 1400 K in 9 ps and then to 100 K, and relaxed it. r²SCAN at 500 eV (PAW, Γ point, dipole correction) then relaxed it for up to 12 steps, towards 0.12 eV/Å. Atoms tagged 0 stayed where the potentials put them, and those tagged 2 moved as one body. The undoped stacks' and crystalline oxides' values were calculated beforehand in the DFT code, with the same PAW files. A threshold shift is the vacuum step of a blank, which is the same stack with a layer of HfO₂, less this stack's.", "check_against_measurements": "This method missed its check: for six elements, differences between mean shifts were 0.32 V off, where 0.25 was allowed and predicting no change gives 0.44. That supports a large change's direction, and not its size. The other quantities are unchecked. No measured shift was compared for Ge.", "limits": "There is no silicon channel, gate metal or fixed charge, and the layer was put at the interface by hand. The potentials have no explicit long-range electrostatics. PET-MAD's energies favour large dipoles more than r²SCAN's do, so it probably exaggerates differences between layers. The slab's free faces can set its gap. The melt's height is fixed by an assumed volume for each oxide, which the added thickness mostly repeats.", "note": "This is one small glass. Its step scatters from glass to glass by 0.6 to 1.2 V, depending on the layer, so only the mean of many is a prediction. A state's shares are as the DFT code divides it among the atoms, and another division would give other shares.", "zero_of_the_shifts": "The blank only adds HfO₂ to HfO₂, which should shift nothing, yet its vacuum step lies 0.26 ± 0.05 V from that of the stack with no layer, for an unknown cause. So the zero of these shifts is unsure by about that much, and those from the blank were mostly more negative than the measured ones. This layer's mean shift is negative from the blank and positive from the stack with no layer, so the calculation doesn't show which way it moves a threshold.", "threshold_shift_of_all_cells_V": {"mean": -0.193, "standard_error": 0.07, "cells": 127, "mean_from_the_stack_with_no_layer": 0.063}, "r2SCAN": {"vacuum_step_hafnia_less_silica_eV": -1.3, "slab_gap_eV": 3.727, "highest_filled_state_shares": {"O": 0.95, "Si": 0.0, "Hf": 0.04, "Ge": 0.01, "Mg": 0.0}, "lowest_empty_state_shares": {"O": 0.48, "Si": 0.0, "Hf": 0.48, "Ge": 0.04, "Mg": 0.0}, "threshold_shift_V": -0.375, "largest_force_left_eV_per_angstrom": 0.326, "dopants": {"Ge": {"effective_coordination_number": 4.37, "oxygen_bond_angstrom": 1.799, "share_of_its_oxygens_on_Si": 0.31, "share_of_its_oxygens_on_Hf": 0.65}, "Mg": {"effective_coordination_number": 5.05, "oxygen_bond_angstrom": 2.095, "share_of_its_oxygens_on_Si": 0.55, "share_of_its_oxygens_on_Hf": 0.73}}, "Si_O_Si_bridges": 42, "oxygens_on_one_Si": 13, "O_O_bonds": 0}, "structure_from_the_learned_potentials": {"cell_angstrom": [10.5, 10.5, 29.0], "elements": "O O O Si O O O Si Si Si O O O O Si O O O O O O O O O O Si Si O O O Si Si O Si O O Si O O O Si Si Si O Si O O Si O O O O O O O O Si O Si O O Si Si O Si O Si Si O Si O O O Hf O O Hf O O Hf O O O Hf O O Hf Hf Hf O O Hf Hf O O O Hf Hf O O O O O O O Hf O Hf Hf Hf O O O O O O O Hf O O Hf O O Hf O Hf O O O Hf Hf O Hf O O O O O O O O Hf Hf O Ge Ge O O Ge O Mg O O O O O O O O Ge O O O Ge Ge Mg", "tags": "1001110110101101100000101001101011100010000010100111001000101100001101112212211111121222211122112122221221111212122211112211211111112121122221211111111111111111111111", "positions_angstrom": [[7.282, 7.611, 14.436], [8.244, 7.063, 5.262], [1.873, 1.411, 7.081], [1.978, 7.352, 11.812], [8.224, 7.374, 11.818], [2.239, 6.558, 10.404], [1.326, 9.439, 7.35], [5.728, 3.919, 12.107], [9.813, 2.667, 9.708], [7.905, 9.722, 8.557], [1.592, 3.639, 12.804], [9.821, 8.393, 6.54], [6.237, 5.47, 12.079], [7.133, 3.17, 12.481], [4.308, 3.884, 6.47], [2.606, 1.217, 11.651], [5.329, 3.542, 10.548], [9.495, 9.501, 8.887], [7.973, 9.884, 5.346], [5.726, 4.216, 5.747], [7.394, 2.097, 5.614], [3.8, 10.243, 7.575], [10.085, 7.389, 15.355], [7.485, 3.846, 7.663], [7.534, 5.772, 9.65], [7.238, 3.66, 6.05], [0.405, 1.994, 6.83], [8.623, 1.083, 15.83], [3.464, 6.812, 15.439], [1.698, 5.361, 7.817], [6.118, 10.01, 11.172], [2.68, 9.256, 8.198], [2.818, 3.683, 10.442], [2.945, 10.217, 11.075], [0.537, 2.455, 10.714], [7.784, 0.582, 7.676], [1.443, 4.853, 6.286], [3.001, 4.612, 5.776], [4.342, 8.921, 13.884], [8.394, 4.509, 5.272], [8.338, 4.94, 8.521], [3.43, 1.327, 7.47], [1.965, 6.646, 8.756], [0.536, 7.417, 8.813], [7.813, 8.299, 13.07], [4.382, 4.26, 8.074], [9.466, 4.212, 9.441], [0.031, 8.687, 7.942], [7.431, 8.528, 7.518], [2.315, 9.932, 9.617], [4.525, 9.878, 10.996], [6.414, 1.044, 11.486], [0.649, 3.451, 6.193], [0.347, 5.81, 5.483], [6.942, 9.618, 9.833], [4.195, 2.248, 6.383], [9.213, 5.822, 5.798], [9.158, 5.789, 7.425], [7.764, 1.818, 11.872], [9.852, 1.128, 5.95], [10.258, 10.141, 17.182], [1.933, 2.739, 11.454], [8.248, 0.815, 6.122], [3.086, 7.684, 8.137], [8.273, 8.459, 6.103], [10.147, 2.132, 8.226], [3.22, 7.829, 14.253], [4.118, 3.396, 9.484], [3.798, 1.894, 8.942], [9.497, 1.118, 14.42], [2.24, 8.963, 11.865], [6.079, 5.74, 16.626], [9.215, 0.996, 21.463], [5.292, 9.832, 22.163], [4.353, 7.376, 18.318], [4.018, 2.69, 23.361], [5.491, 6.153, 21.851], [6.455, 10.451, 18.112], [9.564, 7.856, 21.123], [2.378, 4.233, 19.607], [0.333, 0.273, 14.43], [3.814, 4.119, 15.696], [4.73, 2.064, 17.266], [2.911, 7.715, 23.107], [9.218, 6.804, 17.517], [1.123, 4.366, 21.668], [5.385, 2.62, 21.821], [7.845, 0.953, 22.999], [0.454, 6.362, 21.651], [8.691, 1.162, 13.012], [10.064, 4.284, 17.482], [8.705, 3.177, 16.386], [2.671, 4.369, 22.97], [3.472, 9.67, 23.556], [8.959, 3.762, 21.171], [7.161, 6.995, 20.723], [0.053, 2.564, 21.928], [4.046, 1.074, 18.836], [6.09, 8.101, 22.652], [6.94, 5.94, 23.348], [3.877, 4.273, 21.325], [6.406, 4.338, 21.444], [1.842, 8.707, 14.589], [8.805, 9.474, 22.961], [1.217, 8.31, 22.198], [0.51, 6.039, 16.805], [7.763, 4.56, 18.755], [8.4, 0.252, 17.885], [7.746, 6.629, 16.078], [8.066, 7.574, 22.522], [6.715, 3.221, 16.26], [9.214, 2.623, 23.48], [0.379, 3.168, 19.705], [1.54, 2.699, 23.533], [1.642, 6.124, 23.412], [1.195, 0.707, 21.992], [4.458, 4.582, 18.684], [4.105, 5.689, 16.964], [1.132, 5.246, 14.999], [1.367, 9.482, 19.832], [10.302, 9.803, 21.399], [3.945, 7.743, 21.449], [9.006, 9.5, 19.442], [6.091, 3.516, 18.299], [6.229, 0.01, 23.738], [10.271, 4.516, 13.745], [4.452, 9.554, 19.444], [2.738, 2.332, 19.447], [6.099, 0.828, 14.709], [2.892, 7.956, 19.567], [4.987, 2.526, 15.279], [3.584, 0.941, 15.004], [7.977, 4.266, 22.846], [4.809, 9.169, 16.44], [6.508, 0.892, 21.434], [2.126, 6.305, 20.332], [9.925, 5.844, 19.823], [6.739, 2.705, 23.329], [9.37, 5.999, 22.858], [3.895, 0.894, 21.485], [4.096, 5.981, 23.37], [8.562, 7.446, 19.304], [2.77, 1.089, 23.131], [5.487, 2.293, 19.711], [1.094, 9.581, 18.071], [5.532, 8.883, 18.029], [7.067, 7.949, 17.872], [9.164, 4.883, 12.162], [0.15, 8.313, 14.016], [2.135, 5.26, 17.817], [2.963, 4.747, 14.01], [9.196, 9.105, 13.417], [8.463, 2.166, 18.226], [9.883, 2.759, 14.642], [8.564, 1.958, 10.464], [3.038, 6.767, 12.962], [1.468, 7.83, 17.876], [2.446, 0.053, 17.498], [8.764, 5.01, 15.252], [9.425, 4.154, 19.348], [6.644, 9.229, 12.473], [0.553, 7.178, 12.611], [4.656, 3.62, 13.283], [7.844, 5.757, 11.398], [4.871, 10.17, 15.005], [1.888, 0.154, 15.523]]}, "structure_after_r2SCAN": {"cell_angstrom": [10.5, 10.5, 29.0], "elements": "O O O Si O O O Si Si Si O O O O Si O O O O O O O O O O Si Si O O O Si Si O Si O O Si O O O Si Si Si O Si O O Si O O O O O O O O Si O Si O O Si Si O Si O Si Si O Si O O O Hf O O Hf O O Hf O O O Hf O O Hf Hf Hf O O Hf Hf O O O Hf Hf O O O O O O O Hf O Hf Hf Hf O O O O O O O Hf O O Hf O O Hf O Hf O O O Hf Hf O Hf O O O O O O O O Hf Hf O Ge Ge O O Ge O Mg O O O O O O O O Ge O O O Ge Ge Mg", "tags": "1001110110101101100000101001101011100010000010100111001000101100001101112212211111121222211122112122221221111212122211112211211111112121122221211111111111111111111111", "positions_angstrom": [[7.259, 7.347, 14.331], [8.244, 7.063, 5.262], [1.873, 1.411, 7.081], [1.942, 7.374, 11.759], [8.338, 7.381, 11.837], [2.212, 6.542, 10.378], [1.326, 9.439, 7.35], [5.868, 3.855, 12.025], [9.822, 2.68, 9.678], [7.905, 9.722, 8.557], [1.709, 3.457, 12.743], [9.821, 8.393, 6.54], [6.39, 5.396, 12.083], [7.266, 3.07, 12.391], [4.308, 3.884, 6.47], [2.67, 1.173, 11.568], [5.42, 3.541, 10.469], [9.495, 9.501, 8.887], [7.973, 9.884, 5.346], [5.726, 4.216, 5.747], [7.394, 2.097, 5.614], [3.8, 10.243, 7.575], [10.119, 7.226, 15.19], [7.485, 3.846, 7.663], [7.58, 5.795, 9.661], [7.238, 3.66, 6.05], [0.405, 1.994, 6.83], [8.746, 0.564, 15.514], [3.636, 6.392, 15.17], [1.698, 5.361, 7.817], [6.113, 9.945, 11.13], [2.68, 9.256, 8.198], [2.858, 3.67, 10.406], [2.986, 10.172, 11.023], [0.534, 2.43, 10.698], [7.784, 0.582, 7.676], [1.443, 4.853, 6.286], [3.001, 4.612, 5.776], [4.428, 8.599, 13.708], [8.394, 4.509, 5.272], [8.338, 4.94, 8.521], [3.43, 1.327, 7.47], [1.965, 6.646, 8.756], [0.536, 7.417, 8.813], [7.761, 8.231, 13.078], [4.382, 4.26, 8.074], [9.494, 4.227, 9.421], [0.031, 8.687, 7.942], [7.431, 8.528, 7.518], [2.272, 9.918, 9.605], [4.546, 9.826, 10.854], [6.384, 0.992, 11.405], [0.649, 3.451, 6.193], [0.347, 5.81, 5.483], [6.978, 9.561, 9.831], [4.195, 2.248, 6.383], [9.213, 5.822, 5.798], [9.158, 5.789, 7.425], [7.782, 1.713, 11.697], [9.852, 1.128, 5.95], [10.738, 9.933, 16.771], [1.989, 2.66, 11.358], [8.248, 0.815, 6.122], [3.086, 7.684, 8.137], [8.273, 8.459, 6.103], [10.147, 2.132, 8.226], [3.285, 7.563, 14.154], [4.162, 3.39, 9.465], [3.798, 1.894, 8.942], [9.509, 0.533, 14.052], [2.37, 8.941, 11.864], [6.277, 5.24, 16.457], [9.529, 0.579, 21.127], [5.606, 9.416, 21.828], [4.591, 7.034, 18.003], [4.332, 2.273, 23.025], [5.805, 5.736, 21.515], [6.795, 10.069, 17.818], [9.869, 7.448, 20.786], [2.656, 3.834, 19.308], [0.492, -0.208, 14.063], [3.921, 3.747, 15.525], [4.942, 1.71, 17.003], [3.225, 7.299, 22.772], [9.374, 6.274, 17.244], [1.437, 3.949, 21.332], [5.699, 2.203, 21.485], [8.159, 0.536, 22.663], [0.768, 5.945, 21.315], [8.799, 0.924, 12.642], [10.353, 3.852, 17.143], [8.928, 2.721, 16.127], [2.985, 3.952, 22.634], [3.786, 9.254, 23.22], [9.261, 3.339, 20.834], [7.461, 6.573, 20.383], [0.367, 2.147, 21.592], [4.332, 0.678, 18.592], [6.404, 7.684, 22.317], [7.254, 5.524, 23.012], [4.191, 3.856, 20.989], [6.72, 3.922, 21.108], [1.995, 8.421, 14.677], [9.119, 9.057, 22.625], [1.531, 7.894, 21.862], [0.704, 5.706, 16.563], [8.063, 3.978, 18.361], [8.736, -0.197, 17.487], [7.889, 6.232, 15.839], [8.38, 7.158, 22.186], [6.938, 2.766, 15.956], [9.528, 2.206, 23.144], [0.683, 2.737, 19.388], [1.854, 2.282, 23.197], [1.956, 5.708, 23.076], [1.509, 0.29, 21.656], [4.64, 4.218, 18.431], [4.277, 5.325, 16.735], [1.187, 4.993, 14.746], [1.681, 9.104, 19.558], [10.616, 9.386, 21.063], [4.259, 7.326, 21.113], [9.448, 9.038, 18.988], [6.271, 3.173, 17.945], [6.543, -0.407, 23.403], [10.341, 4.116, 13.583], [4.833, 9.156, 19.233], [3.037, 1.932, 19.199], [6.201, 0.517, 14.402], [3.187, 7.594, 19.294], [5.129, 2.212, 15.02], [3.694, 0.642, 14.792], [8.291, 3.85, 22.51], [5.057, 8.85, 16.194], [6.822, 0.475, 21.098], [2.436, 5.921, 20.03], [10.209, 5.409, 19.487], [7.053, 2.289, 22.993], [9.684, 5.582, 22.522], [4.209, 0.477, 21.149], [4.41, 5.564, 23.034], [8.862, 7.032, 18.99], [3.084, 0.672, 22.796], [5.794, 1.926, 19.388], [1.39, 9.197, 17.801], [5.823, 8.543, 17.75], [7.312, 7.54, 17.582], [9.317, 4.842, 12.065], [0.206, 8.38, 14.006], [2.326, 4.902, 17.552], [3.064, 4.565, 13.894], [9.006, 9.156, 13.638], [8.934, 1.649, 17.896], [10.015, 2.239, 14.364], [8.521, 1.943, 10.283], [2.93, 6.609, 12.835], [1.66, 7.439, 17.622], [2.821, -0.379, 17.332], [8.895, 4.596, 15.025], [9.736, 3.702, 18.995], [6.599, 9.119, 12.411], [0.49, 7.433, 12.482], [4.777, 3.472, 13.144], [7.98, 5.759, 11.393], [4.984, 9.868, 14.78], [1.998, -0.104, 15.41]]}, "run_times": ["melt and quench of 2 cells with the learned potential PET-MAD, 64 runs (166 atoms): 1,960 to 6,501 s each on 4 vCPUs (AMD EPYC, Intel Xeon).", "r²SCAN relaxation, 128 runs (166 atoms): 92 to 930 s each on 16 vCPUs (AMD EPYC, Intel Xeon).", "HSE06 single point, 4 runs (166 atoms): 463 to 975 s each on 16 vCPUs (AMD EPYC, Intel Xeon)."]}